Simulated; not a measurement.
{"formula": "RbLiNpBr5", "space_group": "C2/c", "property": "electric field gradients and quadrupole couplings", "method": {"name": "r²SCAN+U (U = 1 eV on Np)", "program": "dft", "known_error": "In our tests on 74 crystals, none a known magnet or with a U, 83 quadrupole couplings lay typically 10% from the measured ones, but small ones can be far off, and in four salts with nearly degenerate d orbitals Fe's Mössbauer splittings were mostly 1.6 to 3 times too large."}, "notes": ["The gradients are for atoms at rest. Vzz is the tensor's principal value of largest size. A coupling is the size of eQVzz/h, for the isotope's tabulated quadrupole moment Q (Stone, IAEA, INDC(NDS)-0833, 2021). A site's number counts its element's sites in the structure's order.", "Spin–orbit coupling is left out, which can move the gradients at and beside Np. In our tests it moved some heavy elements' by next to nothing, and Bi's in Bi₂Se₃ by over half.", "The gradients are those of the magnetic state, whose order, uneven filling of the orbitals or slight distortion can give a site a gradient or an asymmetry that the structure's symmetry forbids. Where it makes a site's atoms differ, the largest is given. An NQR line leaves out the hyperfine field of that order, which would split it.", "The remaining notes are on the crystal's structure and ground state.", "The ground state's moments on neptunium are the spins alone, without the orbital moments that spin–orbit coupling brings. The real moments on neptunium, and their order, may be quite different, or they may vanish.", "With spin–orbit coupling a gap in r²SCAN+U is usually too narrow, so it needn't be nearer the real one than the gap without.", "r²SCAN+U can choose the wrong magnetic order, or give one to a crystal that really has none."], "caution": "The crystal's structure or ground state is in some doubt; see the notes after the results.", "values": {"sites": {"Rb": {"Vzz_1e21_V_per_m2": 4.08, "asymmetry": 0.26, "isotope": "87Rb", "quadrupole_coupling_size_MHz": 13.2, "highest_NQR_line_MHz": 6.65}, "Li": {"Vzz_1e21_V_per_m2": 0.026, "asymmetry": 0.71, "isotope": "7Li", "quadrupole_coupling_size_MHz": 0.025, "highest_NQR_line_MHz": 0.013}, "Np": {"Vzz_1e21_V_per_m2": null}, "Br1": {"Vzz_1e21_V_per_m2": 11.2, "asymmetry": 0.71, "Vzz_axis": "along c", "isotope": "79Br", "quadrupole_coupling_size_MHz": 83.3, "highest_NQR_line_MHz": 45.0}, "Br2": {"Vzz_1e21_V_per_m2": 8.08, "asymmetry": 0.17, "Vzz_axis": "at 41° to its shortest bond (to Li)", "isotope": "79Br", "quadrupole_coupling_size_MHz": 60.3, "highest_NQR_line_MHz": 30.3}, "Br3": {"Vzz_1e21_V_per_m2": 8.68, "asymmetry": 0.25, "Vzz_axis": "at 31° to its shortest bond (to Li)", "isotope": "79Br", "quadrupole_coupling_size_MHz": 64.8, "highest_NQR_line_MHz": 32.7}}}, "structure": {"cell": {"a": 9.379, "b": 12.943, "c": 10.592, "beta": 111.87}, "sites": [["Rb", "4e", 0, 0.3582, 0.25], ["Li", "4e", 0, 0.6909, 0.25], ["Np", "4a", 0, 0, 0], ["Br", "4e", 0, 0.0935, 0.25], ["Br", "8f", 0.1163, 0.2006, 0.6151], ["Br", "8f", 0.1875, 0.4269, 0.9341]], "relaxed_in": "r²SCAN+U (U = 1 eV on Np)", "starting_structure": "a calculated one from the Alexandria database"}, "ground_state": {"method": "r²SCAN+U", "program": "dft", "energy_above_hull_meV_per_atom": 42, "magnetic_order": "antiferromagnetic"}, "notes_on_the_results": {"notes": ["In 10²¹ V/m², Vzz comes out as +13.6 (asymmetry 0.67) at Np. That isn't given as a value, since the f shell may be partly filled, and this calculation can't be relied on for which of its orbitals are filled.", "By Löwdin's projections, Br1's p orbital along the axis of Vzz holds 1.70 electrons, and the two across it 1.85 each on average; Br2's p orbital along the axis of Vzz holds 1.79 electrons, and the two across it 1.89 each on average; Br3's p orbital along the axis of Vzz holds 1.79 electrons, and the two across it 1.89 each on average. These counts move charge from anions to cations, so they compare only between sites with like neighbours, and to about 0.03 electron. In our tests an imbalance of under 0.2 electron followed the gradient poorly.", "The remaining notes are on the crystal's structure and ground state.", "The electrons with a U may settle in several states, and this is the lowest that a search found in this cell."]}, "run_times": {"this_property": ["r²SCAN+U single point with electric field gradients (16 atoms, 63 k-points, spin-polarised): 78 s on 16 vCPUs (Intel Xeon).", "r²SCAN+U single point (16 atoms, 63 k-points, spin-polarised): 82 s on 16 vCPUs (Intel Xeon).", "Together these used 43 vCPU-minutes."]}}